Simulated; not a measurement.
{"formula": "Tl2Cr3Se6", "space_group": "C2/m", "property": "electric field gradients and quadrupole couplings", "method": {"name": "r²SCAN", "program": "dft", "known_error": "In our tests on 74 crystals, none a known magnet or with a U, 83 quadrupole couplings lay typically 10% from the measured ones, but small ones can be far off, and in four salts with nearly degenerate d orbitals Fe's Mössbauer splittings were mostly 1.6 to 3 times too large."}, "notes": ["The gradients are for atoms at rest. Vzz is the tensor's principal value of largest size. A coupling is the size of eQVzz/h, for the isotope's tabulated quadrupole moment Q (Stone, IAEA, INDC(NDS)-0833, 2021). A site's number counts its element's sites in the structure's order.", "Spin–orbit coupling is left out, which can move the gradients at and beside Tl. In our tests it moved some heavy elements' by next to nothing, and Bi's in Bi₂Se₃ by over half.", "We haven't compared a gradient at Tl with measurement, so the known error doesn't cover it.", "The gradients are those of the magnetic state, whose order, uneven filling of the orbitals or slight distortion can give a site a gradient or an asymmetry that the structure's symmetry forbids. Where it makes a site's atoms differ, the largest is given. An NQR line leaves out the hyperfine field of that order, which would split it.", "The remaining notes are on the crystal's structure and ground state.", "Without a U, r²SCAN can turn an insulating sulfide or selenide with moments into a metal, as r²SCAN did GaV₄S₈ in our tests, though most such metals had no gap in HSE06 either.", "r²SCAN can give a metal moments that are too large, or that the real one lacks, and can choose the wrong order."], "caution": "Some of these results are doubtful; see the notes after them.", "structure": {"cell": {"a": 6.436, "b": 11.183, "c": 7.779, "beta": 106.44}, "sites": [["Tl", "4g", 0, 0.1645, 0], ["Cr", "2c", 0, 0, 0.5], ["Cr", "4h", 0, 0.3296, 0.5], ["Se", "4i", 0.2724, 0, 0.3192], ["Se", "8j", 0.2296, 0.1663, 0.6837]], "relaxed_in": "r²SCAN", "starting_structure": "a calculated one, made by putting other elements into a structure from the Materials Project or the Crystallography Open Database and relaxing it with the learned potential PET-OMat"}, "values": {"sites": {"Tl": {"Vzz_1e21_V_per_m2": -11.7, "asymmetry": 0.16}, "Cr1": {"Vzz_1e21_V_per_m2": 1.22, "asymmetry": 0.99, "isotope": "53Cr", "quadrupole_coupling_size_MHz": 4.41, "highest_NQR_line_MHz": 2.54}, "Cr2": {"Vzz_1e21_V_per_m2": 0.95, "asymmetry": 0.44, "Vzz_axis": "at 63° to its shortest bond (to Se)", "isotope": "53Cr", "quadrupole_coupling_size_MHz": 3.46, "highest_NQR_line_MHz": 1.79}, "Se1": {"Vzz_1e21_V_per_m2": 5.68, "asymmetry": 0.66}, "Se2": {"Vzz_1e21_V_per_m2": 4.12, "asymmetry": 0.93}}}, "ground_state": {"method": "r²SCAN", "program": "dft", "energy_above_hull_meV_per_atom": 1, "magnetic_order": "ferromagnetic"}, "notes_on_the_results": {"notes": ["By Löwdin's projections, Cr1's d orbitals hold 4.74 electrons, and dxy + dx²−y² − (dxz + dyz)/2 − dz² is +0.03, with z along the axis of Vzz; Cr2's d orbitals hold 4.74 electrons, and dxy + dx²−y² − (dxz + dyz)/2 − dz² is +0.03, with z along the axis of Vzz. These counts move charge from anions to cations, so they compare only between sites with like neighbours, and to about 0.03 electron. A positive imbalance makes Vzz more positive, but uneven p orbitals, which aren't counted, often outweigh it.", "At Tl, Se1 and Se2, a coarser mesh of k-points may change the gradient by up to a quarter, or by 0.04 × 10²¹ V/m² where it is small.", "Where the asymmetry is near 1, Vzz's sign and axis say little."]}, "run_times": {"this_property": ["r²SCAN single point with electric field gradients, 2 runs (11 atoms, spin-polarised): 65 s (384 k-points) and 2.2 min (800 k-points) on 16 vCPUs (AMD EPYC).", "r²SCAN single point (11 atoms, 8×8×8 k-mesh, spin-polarised): 89 s on 16 vCPUs (AMD EPYC).", "Together these used 76 vCPU-minutes."]}}